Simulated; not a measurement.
{"formula": "RbAgHfTeSeS", "space_group": "P2_1/m", "property": "Bader charges", "method": {"name": "r²SCAN+rVV10, with Bader's analysis of the density", "program": "our DFT code", "known_error": "In our tests on over 100 crystals, our DFT code's and VASP's mean charges of an element differed by 0.01 e in the median, and by about 0.3 e at most, in perchlorates, where our DFT code's match a calculation with all the electrons."}, "notes": ["A Bader charge is not an oxidation state: in a salt it's usually smaller, and in an alloy it also counts how the atoms share the space.", "Our own script averages the atoms' charges, and gives any maximum of the density on a bond between two like atoms of a non-metal or metalloid to those atoms.", "Electrons between the atoms, as in an electride, count as an atom's unless the density has a maximum there.", "The values leave out spin–orbit coupling.", "The remaining notes are on the crystal's structure and ground state.", "r²SCAN+rVV10 puts Cu's and Ag's filled d levels too high, so such a compound's gap is typically 0.6 to 1.1 eV too narrow, and can close."], "values": {"mean_charges_e": {"Rb": 0.81, "Ag": 0.09, "Hf": 2.12, "Te": -0.7, "Se": -1.07, "S": -1.24}, "mean_basin_volumes_Å3": {"Rb": 26.8, "Ag": 20.1, "Hf": 13.3, "Te": 39.2, "Se": 33.8, "S": 27.3}}, "structure": {"cell": {"a": 8.568, "b": 3.944, "c": 10.179, "beta": 111}, "sites": [["Rb", "2e", 0.2375, 0.25, 0.2483], ["Ag", "2e", 0.0699, 0.25, 0.6047], ["Hf", "2e", 0.674, 0.25, 0.146], ["Te", "2e", 0.7161, 0.25, 0.4372], ["Se", "2e", 0.1183, 0.25, 0.8738], ["S", "2e", 0.5332, 0.25, 0.8771]], "relaxed_in": "r²SCAN+rVV10", "starting_structure": "a calculated one from the Open Quantum Materials Database"}, "ground_state": {"method": "r²SCAN+rVV10", "program": "our DFT code", "energy_above_hull_meV_per_atom": 0, "magnetic_order": "none"}, "run_times": {"this_property": ["Our DFT code, r²SCAN+rVV10 single point with Bader charges (12 atoms, 280 k-points): 55 s on 16 vCPUs (Intel Xeon)."]}}